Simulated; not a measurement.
{"formula": "Na2Cu2Zr3S8", "space_group": "C2/m", "property": "spin–orbit splittings at the band edges", "method": {"name": "r²SCAN with spin–orbit coupling", "program": "dft", "known_error": "In our tests on 11 semiconductors with no atom heavier than tellurium, r²SCAN's split-off energies were typically 5% under the measured ones (in Carrier and Wei, arXiv:cond-mat/0403409), while its gaps are usually too narrow, and its spin splittings have had only one test against measurement (Sakano et al., arXiv:1205.3005)."}, "notes": ["The bands, and so the gap, were made self-consistent with spin–orbit coupling, with no atom moved.", "The crystal has an inversion, which with time reversal keeps every level twofold, so no band's spins are split.", "Coordinates of k are in the reciprocal axes of the conventional cell.", "The remaining notes are on the crystal's structure and ground state.", "r²SCAN puts Cu's and Ag's filled d levels too high, so such a compound's gap is typically 0.6 to 1.1 eV too narrow, and can close."], "structure": {"cell": {"a": 13.139, "b": 3.698, "c": 13.569, "beta": 110.53}, "sites": [["Na", "4i", 0.1603, 0, 0.789], ["Cu", "4i", 0.4464, 0, 0.8046], ["Zr", "2a", 0, 0, 0], ["Zr", "4i", 0.1584, 0, 0.3795], ["S", "4i", 0.1573, 0, 0.1863], ["S", "4i", 0.1942, 0, 0.5786], ["S", "4i", 0.3951, 0, 0.0564], ["S", "4i", 0.4841, 0, 0.6533]], "relaxed_in": "r²SCAN", "starting_structure": "a guess, made by putting other elements into another crystal's structure, and relaxing or resizing it with learned potentials"}, "values": {"r²SCAN_gap_without_the_coupling_eV": 0.97, "r²SCAN_gap_with_the_coupling_eV": 0.97, "valence_top_at": "Γ", "conduction_bottom_at": "zone-boundary point k = (0, 0, 0.5)", "valence_spin_splitting_meV": 0, "valence_spin_splitting_coefficient_α_eV_Å": 0, "conduction_spin_splitting_meV": 0, "conduction_spin_splitting_coefficient_α_eV_Å": 0}, "ground_state": {"method": "r²SCAN", "program": "dft", "energy_above_hull_meV_per_atom": 0, "magnetic_order": "none"}, "notes_on_the_results": {"notes": ["Without the coupling, neither edge is a threefold level that lies clear of the other bands, so no split-off energy is given."]}, "run_times": {"this_property": ["r²SCAN+SOC single point with band energies (15 atoms, 48 k-points, with a search for the band edges over many further k-points): 17 s on 16 vCPUs (AMD EPYC)."]}}